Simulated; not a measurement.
{"formula": "Li3(TeO3)(OH)", "space_group": "P2_1/m", "property": "spin–orbit splittings at the band edges", "method": {"name": "r²SCAN with spin–orbit coupling", "program": "dft", "known_error": "In our tests on 11 semiconductors with no atom heavier than tellurium, r²SCAN's split-off energies were typically 5% under the measured ones (in Carrier and Wei, arXiv:cond-mat/0403409), while its gaps are usually too narrow, and its spin splittings have had only one test against measurement (Sakano et al., arXiv:1205.3005)."}, "notes": ["The bands, and so the gap, were made self-consistent with spin–orbit coupling, with no atom moved.", "The crystal has an inversion, which with time reversal keeps every level twofold, so no band's spins are split.", "Coordinates of k are in the reciprocal axes of the conventional cell.", "The remaining notes are on the crystal's structure and ground state.", "The gap in r²SCAN+rVV10 is typically 20 to 30% too narrow, by our tests."], "structure": {"cell": {"a": 5.388, "b": 6.299, "c": 6.55, "beta": 113.53}, "sites": [["Li", "2e", 0.2195, 0.25, 0.1508], ["Li", "4f", 0.2468, 0.5165, 0.8433], ["H", "2e", 0.0411, 0.25, 0.458], ["Te", "2e", 0.6728, 0.25, 0.6744], ["O", "2e", 0.0505, 0.25, 0.8144], ["O", "2e", 0.9806, 0.25, 0.2984], ["O", "4f", 0.4032, 0.5257, 0.1735]], "relaxed_in": "r²SCAN+rVV10", "starting_structure": "a measured one from the Crystallography Open Database"}, "values": {"r²SCAN_gap_without_the_coupling_eV": 4.13, "r²SCAN_gap_with_the_coupling_eV": 4.12, "valence_top_at": "zone-boundary point k = (0, 0, 0.5)", "conduction_bottom_at": "zone-boundary point k = (0.5, 0, −0.5)", "valence_spin_splitting_meV": 0, "valence_spin_splitting_coefficient_α_eV_Å": 0, "conduction_spin_splitting_meV": 0, "conduction_spin_splitting_coefficient_α_eV_Å": 0}, "ground_state": {"method": "r²SCAN+rVV10", "program": "dft", "energy_above_hull_meV_per_atom": 0, "magnetic_order": "none"}, "notes_on_the_results": {"notes": ["Without the coupling, neither edge is a threefold level that lies clear of the other bands, so no split-off energy is given."]}, "run_times": {"this_property": ["r²SCAN single point (18 atoms, 48 k-points): 7 s on 4 vCPUs (AMD EPYC).", "r²SCAN single point (18 atoms, 180 k-points): 7 s on 16 vCPUs (AMD EPYC).", "r²SCAN single point with band energies (18 atoms, 48 k-points, bands at 124 k-points): 8 s on 16 vCPUs (AMD EPYC).", "r²SCAN single point with band energies, 2 runs (18 atoms, 48 k-points): 6 s (bands at 10 k-points) and 12 s (bands at 36 k-points) on 4 vCPUs (AMD EPYC).", "r²SCAN+SOC single point with band energies (18 atoms, 48 k-points, with a search for the band edges over many further k-points): 13 s on 16 vCPUs (AMD EPYC).", "Together these used 9.1 vCPU-minutes."]}}